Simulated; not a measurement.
{"material": "amorphous Si₆₅Al₁₈B₁₇ oxynitride with 64% N", "family": "silicate glasses and oxynitrides", "design": {"base": "Si", "second": "B", "second_percent": 17, "third": "Al", "third_percent": 18, "fourth": null, "fourth_percent": 0, "nitrogen": 64}, "nominal_atomic_percent": {"Al": 7.55, "B": 7.14, "N": 37.14, "O": 20.89, "Si": 27.28}, "method": "One cell of this glass, which learned potentials quenched from the melt and DFT then relaxed. One cell's values scatter about the glass's. Springs kept the hot anions from pairing. So fast a quench leaves more disorder than a real glass has, and the composition may really crystallise or unmix. VASP then calculated the cells in r²SCAN+rVV10 at one k-point, without spin. A cell counts as relaxed if no force is over 0.15 eV/Å. A learned potential proposes how the ions follow a strain or a field, and directions in which it slides are pinned. That can leave one cell's modulus a fifth too high. The moduli are Voigt's averages, an upper bound. Neighbours are counted within 1.32 times the cation's usual distance to its three nearest anions, and their means are over the cations. The mean bond length averages each kind of bond's median. The formation energy is from the elements' crystals and molecules, whose runs had their own cutoff and k-meshes, with no correction. The electrons' responses are plain r²SCAN's. The spectrum is of independent electrons on a finer mesh, with the empty bands raised by HSE06's shift. Tauc's line is fitted where α is 30,000 to 200,000 per cm, and no gap is given where it ends well below the cells' lowest transitions. The index is at 633 nm, from ε∞ in a finite field, with that spectrum's dispersion.", "check_against_measurements": {"summary": "Against measurements on dense films and bulk glasses of oxides and oxynitrides, this method's mean error, and its root-mean-square error in a change, were: density 1% low and 5% (45 cases); Young's modulus 18% low and 21% (29 cases); index 1% high and 3% (34 cases); dielectric constant κ 3% low and 37% (76 cases); Tauc gap 13% low and 23% (31 cases, and 1 with no value). Over amorphous materials of all sorts, they were 1% high and 2% for 50 bond lengths, and 1% high and 13% for 53 coordination numbers. No formation energy or thermal conductivity was compared.", "properties": {"density": {"bar": "met", "least_change_taken_as_resolved": "12%"}, "Young's modulus": {"bar": "missed, with an error in a change of 21% (23% among films), against a bar of 11% and 64% for predicting no change", "least_change_taken_as_resolved": "26%"}, "refractive index": {"bar": "missed, with an error in a change of 4.1% among films, against a bar of 3.5% and 19% for predicting no change", "least_change_taken_as_resolved": "7%"}, "dielectric constant κ": {"bar": "missed, with an error in a change of 37% (45% among films), against a bar of 15% and 90% for predicting no change", "least_change_taken_as_resolved": "57%"}, "Tauc gap": {"bar": "missed, with an error in a change of 23%, against a bar of 9% and 39% for predicting no change", "least_change_taken_as_resolved": "26%"}, "mean bond length": {"bar": "missed, with an error in a change of 2.7% among films, against a bar of 2% and 22% for predicting no change", "least_change_taken_as_resolved": "4%"}, "mean coordination number": {"bar": "missed, with an error in a change of 13% (15% among films), against a bar of 10% and 69% for predicting no change", "least_change_taken_as_resolved": "17%"}}}, "caution": "Some of these results are doubtful; see the notes after them.", "atoms_in_the_cell": {"Al": 8, "B": 7, "N": 37, "O": 21, "Si": 27}, "density_g_per_cm3": 2.911, "youngs_modulus_gpa": 204.498, "mean_coordination": 3.881, "mean_bond_length_angstrom": 1.699, "formation_energy_ev_per_atom": -1.695, "bulk_modulus_gpa": 142.848, "shear_modulus_gpa": 81.06, "failures": [], "structure_from_the_learned_potential": {"cubic_cell_side_angstrom": 10.276, "positions_angstrom": {"Al": [[6.103, 1.83, 8.923], [1.046, 3.112, 1.791], [6.366, 6.655, 2.604], [4.301, 7.834, 3.808], [4.75, 4.441, 7.317], [6.856, 9.564, 7.25], [10.168, 5.565, 8.138], [6.046, 7.124, 8.4]], "B": [[2.985, 3.93, 4.987], [9.839, 9.563, 0.652], [6.892, 7.49, 5.212], [10.14, 5.156, 0.694], [7.258, 4.239, 6.896], [5.16, 5.26, 9.982], [3.834, 3.681, 2.85]], "N": [[2.482, 7.979, 3.335], [8.408, 10.035, 6.379], [3.967, 4.454, 4.064], [10.218, 1.71, 5.806], [8.985, 3.882, 4.365], [6.401, 4.872, 3.017], [2.854, 1.163, 6.067], [4.608, 2.577, 8.028], [1.43, 0.337, 3.94], [3.167, 4.034, 6.389], [5.019, 1.544, 0.057], [9.034, 5.575, 10.052], [2.971, 0.29, 9.486], [4.85, 8.259, 9.447], [7.19, 8.774, 4.371], [6.122, 4.51, 6.06], [1.228, 5.689, 0.423], [5.041, 10.118, 7.34], [7.65, 2.572, 2.081], [6.287, 4.554, 0.334], [7.724, 2.656, 9.495], [4.807, 2.765, 2.343], [4.095, 9.534, 4.578], [8.783, 0.101, 3.174], [3.409, 0.158, 1.982], [5.623, 6.804, 4.519], [4.078, 5.844, 0.586], [1.021, 7.08, 8.374], [9.957, 4.316, 1.778], [8.64, 0.225, 0.592], [2.488, 8.2, 0.426], [8.17, 6.677, 4.694], [9.886, 1.171, 8.518], [0.741, 10.133, 1.311], [7.933, 7.372, 1.94], [9.918, 8.193, 0.21], [5.072, 5.607, 8.607]], "O": [[0.676, 9.572, 7.042], [7.194, 0.389, 8.646], [8.083, 3.153, 6.783], [3.026, 8.82, 7.282], [6.197, 0.364, 2.146], [7.56, 1.584, 4.804], [2.592, 3.963, 2.095], [0.996, 2.343, 0.258], [9.734, 5.464, 6.487], [0.182, 3.914, 8.548], [1.422, 7.504, 5.716], [1.987, 3.063, 4.457], [6.618, 7.795, 6.762], [7.511, 4.955, 8.074], [2.135, 2.29, 8.286], [10.102, 8.298, 3.595], [3.201, 3.574, 10.033], [10.26, 2.11, 2.783], [7.422, 7.538, 9.408], [0.461, 5.892, 4.04], [4.947, 7.728, 2.04]], "Si": [[8.999, 3.363, 2.754], [0.151, 0.405, 2.824], [2.363, 9.909, 0.688], [9.837, 0.441, 6.959], [3.837, 10.016, 6.142], [0.644, 2.469, 8.97], [6.272, 3.643, 1.892], [2.738, 4.865, 0.61], [1.104, 7.394, 4.122], [1.5, 1.604, 5.074], [3.611, 2.051, 9.474], [4.828, 1.136, 1.664], [7.96, 10.244, 4.736], [9.385, 5.5, 4.935], [3.206, 2.489, 7.045], [7.753, 0.816, 1.964], [8.465, 1.142, 9.429], [8.458, 7.234, 0.307], [7.715, 4.343, 9.603], [2.798, 9.699, 3.459], [4.032, 9.462, 8.619], [4.104, 7.566, 0.556], [1.144, 7.344, 10.072], [8.49, 7.904, 3.5], [5.601, 5.044, 4.526], [8.724, 2.578, 5.428], [1.444, 8.172, 7.157]]}}, "structure_relaxed_by_dft": {"cubic_cell_side_angstrom": 10.279, "positions_angstrom": {"Al": [[6.105, 1.83, 8.934], [1.034, 3.114, 1.798], [6.373, 6.659, 2.603], [4.301, 7.833, 3.808], [4.739, 4.448, 7.322], [6.856, 9.563, 7.263], [10.156, 5.562, 8.148], [6.046, 7.115, 8.404]], "B": [[2.979, 3.948, 4.986], [9.847, 9.567, 0.65], [6.895, 7.489, 5.212], [10.144, 5.161, 0.695], [7.259, 4.244, 6.898], [5.16, 5.255, 9.995], [3.836, 3.691, 2.856]], "N": [[2.488, 7.978, 3.323], [8.402, 10.043, 6.386], [3.964, 4.47, 4.064], [10.221, 1.704, 5.806], [8.991, 3.889, 4.371], [6.414, 4.877, 3.024], [2.86, 1.172, 6.06], [4.612, 2.571, 8.031], [1.43, 0.337, 3.938], [3.167, 4.039, 6.386], [5.023, 1.537, 0.061], [9.044, 5.58, 10.047], [2.973, 0.299, 9.489], [4.846, 8.253, 9.444], [7.2, 8.778, 4.381], [6.117, 4.513, 6.067], [1.232, 5.69, 0.428], [5.045, 10.111, 7.338], [7.65, 2.569, 2.08], [6.298, 4.563, 0.343], [7.726, 2.656, 9.5], [4.807, 2.771, 2.351], [4.091, 9.53, 4.58], [8.785, 0.084, 3.172], [3.407, 0.171, 1.981], [5.625, 6.807, 4.52], [4.078, 5.846, 0.593], [1.023, 7.072, 8.371], [9.945, 4.319, 1.774], [8.648, 0.229, 0.593], [2.485, 8.206, 0.429], [8.185, 6.684, 4.695], [9.897, 1.164, 8.522], [0.743, 10.136, 1.313], [7.941, 7.37, 1.938], [9.922, 8.197, 0.203], [5.077, 5.593, 8.621]], "O": [[0.664, 9.56, 7.031], [7.196, 0.393, 8.646], [8.079, 3.151, 6.78], [3.016, 8.83, 7.289], [6.2, 0.369, 2.156], [7.571, 1.588, 4.795], [2.582, 3.957, 2.096], [1.002, 2.352, 0.261], [9.737, 5.463, 6.495], [0.168, 3.911, 8.559], [1.449, 7.505, 5.706], [1.981, 3.071, 4.455], [6.617, 7.798, 6.779], [7.526, 4.956, 8.08], [2.134, 2.296, 8.279], [10.114, 8.301, 3.596], [3.214, 3.573, 10.036], [10.252, 2.111, 2.79], [7.411, 7.54, 9.419], [0.47, 5.892, 4.041], [4.952, 7.731, 2.038]], "Si": [[8.987, 3.379, 2.755], [0.149, 0.409, 2.823], [2.36, 9.919, 0.686], [9.838, 0.439, 6.961], [3.841, 10.028, 6.139], [0.649, 2.468, 8.971], [6.277, 3.647, 1.901], [2.742, 4.863, 0.614], [1.116, 7.393, 4.114], [1.501, 1.607, 5.071], [3.622, 2.048, 9.481], [4.83, 1.142, 1.673], [7.964, 10.249, 4.738], [9.396, 5.504, 4.94], [3.21, 2.496, 7.043], [7.756, 0.814, 1.963], [8.472, 1.144, 9.434], [8.465, 7.242, 0.303], [7.723, 4.347, 9.61], [2.798, 9.703, 3.457], [4.033, 9.464, 8.623], [4.102, 7.571, 0.555], [1.148, 7.344, 10.071], [8.498, 7.914, 3.498], [5.601, 5.045, 4.53], [8.735, 2.583, 5.429], [1.442, 8.162, 7.153]]}}, "notes_on_the_results": {"known_limit": "Over the 6 cells of amorphous Si₆₅Al₁₈B₁₇ oxynitride with 64% N, 3 of the 43 B atoms have only two neighbours. The learned potential's fast quench often leaves such atoms, so boron's coordination here, and the properties that depend on it, needn't be a real glass's."}, "run_times": ["melt and quench on the learned potential PET-MAD-S 1.6 (with VASP's single points, to correct its pressure), 6 runs (98 to 100 atoms): 3,863 to 6,950 s each on 4 vCPUs (AMD EPYC, Intel Xeon).", "r²SCAN+rVV10 relaxation in VASP, 6 runs (98 to 100 atoms): 187 to 362 s each on 16 vCPUs (AMD EPYC).", "r²SCAN response to a field in VASP, 4 runs (98 to 100 atoms): 399 to 912 s each on 16 vCPUs (AMD EPYC, Intel Xeon).", "r²SCAN+rVV10 force constants in VASP, 4 runs (98 to 100 atoms): 431 to 586 s each on 16 vCPUs (AMD EPYC, Intel Xeon).", "r²SCAN+rVV10 elastic constants in VASP, 6 runs (98 to 100 atoms): 522 to 1,029 s each on 16 vCPUs (AMD EPYC, Intel Xeon).", "HSE06 levels in VASP, 4 runs (98 to 100 atoms): 72 to 126 s each on 16 vCPUs (AMD EPYC, Intel Xeon).", "r²SCAN optical spectrum in VASP, 4 runs (98 to 100 atoms): 351 to 690 s each on 16 vCPUs (AMD EPYC)."]}